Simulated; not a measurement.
{"formula": "ScRh", "space_group": "Pm-3m", "property": "Seebeck coefficient against doping and temperature", "of": {"carriers": "electrons"}, "method": {"name": "Boltzmann equation at a constant relaxation time, on r²SCAN's bands with spin–orbit coupling", "program": "The DFT code and BoltzTraP2 26.3.1", "known_error": "In our tests on six undoped semimetals at 300 K, it had the wrong sign in four, and missed the measured coefficients by 9 to 177 μV/K. In later tests with the DFT code on ScAs and WSi₂, whose bands overlap by over 1 eV, it had the right signs, and missed their small coefficients by up to 7 μV/K. Our only test on a doped crystal whose bands overlap by over 0.1 eV in r²SCAN was Cu₃SbSe₄, which is really a semiconductor, and there it missed measured coefficients by up to 340 μV/K."}, "notes": ["Each mass is that of one parabolic band with as many electrons and the same conductivity or Seebeck coefficient. Those are of the electrons alone, and count the undoped crystal's own among them.", "While one sign of carrier conducts, the coefficient depends on how the relaxation time changes with energy, and not on its length. The second set of values has scattering in proportion to the density of states, which in doped crystals missed measurements by more, nearly always falling short, and sometimes had the wrong sign. Among undoped semimetals it had the measured sign in CoSi, NbP, NbAs, TaAs and ScAs, but on r²SCAN's bands not in Fe₂VAl.", "Doping only moves the Fermi level in the static crystal's bands, which is crude at 10²¹ per cm³. Phonon drag and polarons are left out, and whether the crystal can be so doped or so heated isn't calculated."], "caution": "Some of these results are doubtful; see the notes after them.", "structure": {"cell": {"a": 3.21}, "sites": [["Sc", "1a", 0, 0, 0], ["Rh", "1b", 0.5, 0.5, 0.5]], "relaxed_in": "r²SCAN", "starting_structure": "a measured one from the Crystallography Open Database"}, "values": {"net_doping_per_cm3": [1e+18, 1e+19, 1e+20, 1e+21], "seebeck_coefficient_microvolt_per_K": {"300 K": [-2, -2, -3, -4], "600 K": [-5, -5, -6, -10], "900 K": [-8, -8, -9, -15]}, "seebeck_coefficient_with_scattering_by_density_of_states_microvolt_per_K": {"300 K": [7, 7, 7, 9], "600 K": [15, 15, 15, 18], "900 K": [21, 21, 21, 23]}, "conductivity_over_relaxation_time_1e18_per_ohm_m_s": {"300 K": [400, 400, 400, 420], "600 K": [410, 410, 410, 420], "900 K": [420, 420, 420, 430]}, "undoped_seebeck_coefficient_microvolt_per_K": {"300 K": -2, "600 K": -5, "900 K": -8}, "undoped_seebeck_coefficient_with_scattering_by_density_of_states_microvolt_per_K": {"300 K": 7, "600 K": 15, "900 K": 21}, "undoped_conductivity_over_relaxation_time_1e18_per_ohm_m_s": {"300 K": 400, "600 K": 410, "900 K": 420}, "undoped_carriers_of_each_sign_per_cm3": {"300 K": 2.3e+21, "600 K": 2.4e+21, "900 K": 2.5e+21}, "fermi_level_above_the_conduction_band_bottom_eV": {"300 K": [0.6, 0.61, 0.61, 0.67], "600 K": [0.6, 0.6, 0.61, 0.66], "900 K": [0.59, 0.59, 0.6, 0.65]}, "conductivity_mass_in_electron_masses": {"300 K": [0.44, 0.44, 0.44, 0.43], "600 K": [0.43, 0.43, 0.43, 0.42], "900 K": [0.42, 0.42, 0.42, 0.42]}, "seebeck_mass_in_electron_masses": {"300 K": [1.8, 1.8, 1.9, 2.2], "600 K": [2.0, 2.0, 2.0, 2.3], "900 K": [2.1, 2.1, 2.1, 2.3]}, "highest_power_factor_over_relaxation_time_1e10_W_per_m_K2_s": {"300 K": 0.76, "600 K": 4.3, "900 K": 10}, "doping_at_that_power_factor_per_cm3": {"300 K": 1e+21, "600 K": 1e+21, "900 K": 1e+21}, "seebeck_coefficient_at_that_power_factor_microvolt_per_K": {"300 K": -4, "600 K": -10, "900 K": -15}, "overlap_of_these_bands_eV": 1.17}, "ground_state": {"method": "r²SCAN", "program": "dft", "energy_above_hull_meV_per_atom": 0, "magnetic_order": "none"}, "notes_on_the_results": {"notes": ["The undoped crystal's own electrons and holes change the coefficient by 10 μV/K or more up to 10²¹ per cm³ at 300 K, up to 10²¹ at 600 K and up to 10²¹ at 900 K, and the second set's often at heavier doping and lower temperature too. Those values hang on the overlap, and on giving electrons and holes the same relaxation time.", "The bands have an overlap of 1.17 eV, against an overlap of 1.17 eV without spin–orbit coupling. A narrow gap or an overlap can change much with the method, and these results with it.", "Within 0.3 eV of their bottom, the conduction bands have minima at a point near k = (0.5, 0.5, 0.37) (6 valleys) and at R (one valley, 0.01 eV higher). Here k is in the reciprocal axes of the conventional cell. Valleys with a barrier of under 15 meV between them count as one.", "BoltzTraP2 interpolated the bands from 704 k-points that symmetry leaves distinct, and misses further points in and around the overlap by about 6 meV.", "If the real crystal has a gap, even HSE06 may leave it too narrow or closed, since the structure was relaxed without one, which can move the bonds that set it.", "The undoped values hang on the overlap, and the coefficient above all on the assumption that electrons and holes have the same relaxation time. At 300, 600 and 900 K the two sets disagree even in its sign, so the bands alone don't settle it.", "The highest power factor is sought among the dopings of 10¹⁷ to 10²¹ per cm³ that give the coefficient the carriers' own sign, and leave the Fermi level within 0.5 eV of the overlap. At 300, 600 and 900 K it is still rising at one of those limits. At 300, 600 and 900 K its coefficient is under 100 μV/K in size, so the carriers' own conduction of heat would leave a poor thermoelectric."]}, "run_times": {"this_property": ["r²SCAN+SOC single point with band energies, 4 runs (2 atoms, 1,458 k-points): from 11 s (bands at 177 k-points) to 20 s (bands at 256 k-points) on 4 vCPUs, summing to 55 s.", "BoltzTraP2, band interpolation and Boltzmann transport (2 atoms, 6 bands, 704 irreducible k-points): 50 s on 4 vCPUs (AMD EPYC).", "BoltzTraP2, band interpolation and search for valleys (2 atoms, 6 bands, 704 irreducible k-points): 47 s on 4 vCPUs (AMD EPYC).", "Together these used 10 vCPU-minutes."]}}